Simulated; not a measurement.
{"formula": "LiFe2F6", "space_group": "P4_2/mnm", "property": "electronic permittivity and Born charges", "method": {"name": "HSE06 perturbation theory, with the ions held, on the structure from r²SCAN+U (U = 2.5 eV on Fe), in its magnetic order", "program": "dft", "known_error": "In our tests of HSE06 on 15 magnetic insulators, beside four in which it gave no value or didn't finish, the electronic permittivity was typically 6% from the measured one, and no crystal's mean error was much over 10%, except in two compounds of Eu, whose values were 20 and 51% too high."}, "notes": ["The indices and the reflectance, at normal incidence, hold well below the gap and above the vibrations, and the polarisability is by Clausius and Mossotti's relation. A single permittivity is a mean over directions, and the single index and the reflectance follow from the mean electronic permittivity. The principal indices are listed lowest first, and the birefringence is their spread.", "Tensors have x along a and y in the plane of a and b, and a Born tensor is that of the atom at its site's listed position, with a row for each direction of the field. An element's sites are numbered in the structure's order.", "The remaining notes are on the crystal's structure and ground state.", "A measured crystal that otherwise matches it is reported with a distortion to a lower symmetry, which the calculated one lacks.", "A real form can lie above another if it is made at high pressure or temperature. DFT can also misrank two forms, as r²SCAN puts rutile above anatase, and hcp Co above bcc.", "In our tests on five chlorides and bromides, the gap in r²SCAN with a U was up to 1.5 eV too narrow. We have tested no fluoride, whose gap may be several eV too narrow.", "r²SCAN+U can choose the wrong magnetic order, or give one to a crystal that really has none."], "caution": "Some of these results are doubtful; see the notes after them.", "values": {"electronic_permittivity": 6.99, "refractive_index": 2.64, "principal_refractive_indices": [1.536, 1.536, 4.032], "birefringence": 2.496, "reflectance_below_the_gap": 0.204, "electronic_polarisability_Å3_per_formula_unit": 15.8, "electronic_permittivity_tensor": [[2.36, 0, 0], [0, 2.36, 0], [0, 0, 16.3]], "born_charges_e": [{"site": "Li", "mean": 1.25, "tensor": [[1.14, 0.07, 0], [0.07, 1.14, 0], [0, 0, 1.45]]}, {"site": "Fe", "mean": 2.67, "tensor": [[2.83, 0.24, 0], [0.24, 2.83, 0], [0, 0, 2.35]]}, {"site": "F1", "mean": 1.25, "tensor": [[-0.95, -0.26, 0], [-0.26, -0.95, 0], [0, 0, 5.66]]}, {"site": "F2", "mean": -2.27, "tensor": [[-1.23, -0.52, 0.25], [-0.52, -1.23, 0.25], [4.55, 4.55, -4.37]]}]}, "structure": {"cell": {"a": 4.67, "c": 9.103}, "sites": [["Li", "2a", 0, 0, 0], ["Fe", "4e", 0, 0, 0.3373], ["F", "4f", 0.2951, 0.2951, 0], ["F", "8j", 0.2984, 0.2984, 0.3308]], "relaxed_in": "r²SCAN+U (U = 2.5 eV on Fe)", "starting_structure": "a calculated one from the Materials Project"}, "ground_state": {"method": "r²SCAN+U", "program": "dft", "energy_above_hull_meV_per_atom": 14, "magnetic_order": "antiferromagnetic"}, "notes_on_the_results": {"notes": ["Where the gap without exact exchange is narrow or closed, as it is here, HSE06's electronic permittivity can be far off.", "In HSE06, a Born charge on F is over +5 e in one direction, as in very few of our runs. So the electrons may be near an instability, and these values far off.", "The structure's stability wasn't tested in HSE06. In r²SCAN+U a vibration at Γ is imaginary, at 478i cm⁻¹.", "The remaining notes are on the crystal's structure and ground state.", "The crystal lies 14 meV per atom above another structure of this formula, a measured one (COD 1000239) in space group P4_2nm."]}, "run_times": {"this_property": ["HSE06 single point (18 atoms, 75 k-points, spin-polarised): 2.2 min on 16 vCPUs (Intel Xeon).", "HSE06 DFPT permittivity and Born charges with their ground state (18 atoms, 75 k-points, further k-points of its own for the field's response, spin-polarised): 4.7 min on 32 vCPUs (AMD EPYC).", "Together these used 3.1 vCPU-hours."]}}